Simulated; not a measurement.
{"formula": "AgCl2", "space_group": "C2/m", "property": "relaxed structure and formation energy", "method": {"name": "r²SCAN+rVV10", "program": "dft", "known_error": "On crystals of molecules or chains in our tests, it missed measured formation enthalpies by 0.07 eV per atom and volumes by 3% on average. Its competing phases and elements may have used any of our builds. Put on one zero, their energies agreed within 0.13 meV per atom in nine of ten, but about one magnetic run in fifty ended in another state."}, "notes": ["The hull is built from a list of measured and predicted phases of these elements, in the same method. Most of those were relaxed by a learned potential and then loosely by DFT, which in a few left the potential's cell as it was.", "In our tests the cohesive energies of 22 transition metals missed by 0.4 eV per atom on average, and a compound carries its elements' errors in proportion.", "The formation energy is relative to fcc Ag and Cl₂ molecules.", "Its gap is called direct or indirect in the zone of the magnetic cell, which is 4 times as large as the crystal's primitive cell and folds its bands.", "Without a U, the gap in r²SCAN+rVV10 of a compound with moments on an open d shell can be several times too narrow.", "r²SCAN+rVV10 can choose the wrong magnetic order, or give one to a crystal that really has none."], "caution": "Some of these results are doubtful; see the notes after them.", "structure": {"cell": {"a": 7.164, "b": 3.561, "c": 6.73, "beta": 123.28}, "sites": [["Ag", "2a", 0, 0, 0], ["Cl", "4i", 0.5061, 0, 0.2556]], "relaxed_in": "r²SCAN+rVV10", "before_relaxation": {"source": "a calculated one, made by putting other elements into a structure from the Materials Project or the Crystallography Open Database and relaxing it with the learned potential PET-OMat", "space_group": "C2/m", "cell": {"a": 8.163, "b": 3.605, "c": 6.844, "beta": 115.88}, "sites": [["Ag", "2a", 0, 0, 0], ["Cl", "4i", 0.4784, 0, 0.2325]]}}, "values": {"formation_energy_eV_per_atom": -0.568, "energy_above_hull_meV_per_atom": 7, "cohesive_energy_eV_per_atom": 2.5, "band_gap_eV": 0.42, "gap_is_direct": false, "least_direct_gap_eV": 0.48, "density_g_per_cm3": 4.14, "volume_Å3_per_atom": 23.92, "magnetic_order": "antiferromagnetic", "kind_of_order_is_decided_in_this_method": true, "net_moment_μB_per_formula_unit": 0.0, "dimensions_of_bonding": 1, "is_polar": false, "nearest_neighbours_Å": {"Ag–Cl": 2.46}, "neighbours": {"Ag": "6 Cl (4 at 2.46 and 2 at 3.04 Å) [AgCl₆ octahedron, uneven bonds]", "Cl": "3 Ag (2 at 2.46 and 1 at 3.04 Å, the nearest two 93° apart)"}, "shortest_distances_of_other_pairs_Å": {"Ag–Ag": 3.56}, "lowest_mixture_of_other_formulas": [{"formula": "Ag3Cl5", "space_group": "C2/m", "share_of_atoms": 0.889, "formation_energy_eV_per_atom": -0.621, "structure_is_by_analogy": true}, {"formula": "Cl2", "space_group": "Cmce", "share_of_atoms": 0.111, "formation_energy_eV_per_atom": -0.207, "structure_is_from": "the Materials Project"}], "energy_above_that_mixture_meV_per_atom": 7}, "notes_on_the_results": {"notes": ["DFT reaches this structure both by itself and after a learned potential has taken the relaxation's first steps. No distortion of lower symmetry was looked for, except any that an order of spins or orbitals brings, so the crystal may be unstable against one.", "Through its 6 Cl, Ag shares edges with 6 Ag.", "The strongest bonds, judged by their lengths, form chains, and the shortest contact between those is Ag–Cl at 3.04 Å.", "Learned potentials relaxed some other structures of this formula and put them higher, and DFT didn't calculate them, so one may still be lower. The nearest is in space group P-1, and is estimated to lie about 25 meV per atom higher.", "The relaxed crystal is itself among the listed phases, one built by analogy with a form of CuCl₂.", "A non-collinear magnetic order, of which none was calculated, is likely to be lower.", "In its magnetic order, a distortion shifts atoms by up to 0.02 Å, which is averaged out in the structure that is given."]}, "run_times": {"relaxation_and_ground_state": ["r²SCAN+rVV10 single point, 17 runs: from 7 s (3 atoms, 108 k-points, spin-polarised) to 36 s (6 atoms, 200 k-points, spin-polarised, light settings) on 4 vCPUs (Intel Xeon), summing to 3.8 min.", "r²SCAN+rVV10 single point, 6 runs (spin-polarised, light settings): from 10 s (6 atoms, 144 k-points) to 42 s (12 atoms, 120 k-points) on 16 vCPUs (Intel Xeon), summing to 1.9 min.", "r²SCAN+rVV10 relaxation, 5 runs (spin-polarised): from 7 s (3 atoms, 240 k-points, 2 steps) to 94 s (12 atoms, 72 k-points, 7 steps) on 4 vCPUs, summing to 2.6 min.", "r²SCAN+rVV10 relaxation (3 atoms, 3,200 k-points, spin-polarised, 2 steps): 4 s on one H100 GPU.", "r²SCAN+rVV10 relaxation, 3 runs (spin-polarised): from 21 s (3 atoms, 4,000 k-points, 2 steps) to 92 s (12 atoms, 1,000 k-points, 2 steps) on 16 vCPUs (AMD EPYC), summing to 2.5 min.", "r²SCAN+rVV10 single point with band energies, 2 runs (12 atoms, 1,000 k-points, spin-polarised): 79 s (bands at 92 k-points) and 1.8 min (bands at 248 k-points) on 16 vCPUs.", "Together these used 2.4 vCPU-hours and 4 s of an H100."]}}